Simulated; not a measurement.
{"formula": "PaPuS3", "space_group": "Pnma", "property": "relaxed structure and formation energy", "method": {"name": "r²SCAN", "program": "dft", "known_error": "On compounds of Pa to Cm in our tests, with or without rVV10, it missed over 50 measured formation enthalpies by 0.07 to 0.08 eV per atom and 147 volumes by 2.2% on average."}, "notes": ["A learned potential took the relaxation's first steps, and DFT finished it. No distortion of lower symmetry was looked for, except any that an order of spins or orbitals brings, so the crystal may be unstable against one.", "The values with spin–orbit coupling rest on a further run, with no atom moved and the spins started along c. All the others leave it out. With Pa to Cm we haven't tested the coupling's effect on the formation energy against measurement, and it can differ much between functionals and between programs.", "The hull is built from a list of measured and predicted phases of these elements, in the same method. Most of those were relaxed by a learned potential and then loosely by DFT, which in a few left the potential's cell as it was.", "In our tests the cohesive energies of Th to Cm missed by up to 1 eV per atom.", "The density takes Pu's mass number as 244.", "The states at the Fermi level are averaged over about 0.1 eV.", "A label such as S1 counts that element's sites, in the structure's order.", "Our list of phases has no other structure of this formula, so none was compared.", "Few compounds of Pa have been made, so a missing competing phase is likelier than usual.", "A partly filled 5f shell has several states in r²SCAN, and a calculation can end in one that is up to 0.1 eV per atom above the lowest, with another gap and another ranking of the magnetic orders.", "The moments on protactinium and plutonium are the spins alone, without the orbital moment, which opposes the spin and is usually as large or larger. The real moments on protactinium and plutonium, and their order, may be quite different, or they may vanish. With five 5f electrons plutonium's real moment is about 1 μB at most, and with six it is zero, so a larger spin here doesn't mean a larger real moment.", "Protactinium and plutonium have no stable isotopes, so this crystal is radioactive.", "r²SCAN puts the filled 5f levels of protactinium and plutonium too high and the empty ones too low, which can close a gap, and then makes its magnetic order unreliable.", "r²SCAN can give a metal moments that are too large, or that the real one lacks, and can choose the wrong order."], "caution": "Some of these results are doubtful; see the notes after them.", "structure": {"cell": {"a": 7.467, "b": 3.95, "c": 15.247}, "sites": [["Pa", "4c", 0.243, 0.25, 0.0426], ["Pu", "4c", 0.3942, 0.25, 0.7915], ["S", "4c", 0.1228, 0.25, 0.4325], ["S", "4c", 0.3278, 0.25, 0.219], ["S", "4c", 0.4931, 0.25, 0.6004]], "relaxed_in": "r²SCAN", "before_relaxation": {"source": "a calculated one from the Alexandria database", "left_out_as_compressed": true, "compared_with": "the relaxed cell, which is over 3% larger"}}, "values": {"formation_energy_eV_per_atom": -2.062, "energy_above_hull_meV_per_atom": 0, "cohesive_energy_eV_per_atom": 5.76, "band_gap_eV": 0.0, "states_at_fermi_level_per_eV_per_atom": 0.43, "unenhanced_sommerfeld_coefficient_mJ_per_K2_per_mol_of_atoms": 1.01, "density_g_per_cm3": 8.44, "volume_Å3_per_atom": 22.49, "magnetic_order": "ferromagnetic", "kind_of_order_is_decided_in_this_method": false, "net_moment_μB_per_formula_unit": 6.92, "formation_energy_with_spin_orbit_eV_per_atom": -2.041, "band_gap_with_spin_orbit_eV": 0.0, "states_at_fermi_level_with_spin_orbit_per_eV_per_atom": 0.74, "dimensions_of_bonding": 3, "is_polar": false, "nearest_neighbours_Å": {"Pa–S": 2.76, "Pu–S": 2.81}, "neighbours": {"Pa": "7 S at 2.76 to 2.87 Å", "Pu": "8 S (7 at 2.81 to 3.01 and 1 at 3.42 Å)", "S1": "3 Pa (2 at 2.78 and 1 at 2.86 Å) and 2 Pu at 2.92 Å", "S2": "1 Pa at 2.76 Å and 4 Pu (2 at 2.81 and 2 at 2.87 Å)", "S3": "3 Pa (2 at 2.79 and 1 at 2.87 Å) and 2 Pu at 3.01 and 3.42 Å"}, "shortest_distances_of_other_pairs_Å": {"Pu–Pu": 3.94, "Pa–Pa": 3.95, "Pa–Pu": 3.99}, "lowest_mixture_of_other_formulas": [{"formula": "Pu3S4", "space_group": "I-43d", "share_of_atoms": 0.467, "formation_energy_eV_per_atom": -2.21, "structure_is_by_analogy": true}, {"formula": "Pa7S12", "space_group": "P-6", "share_of_atoms": 0.422, "formation_energy_eV_per_atom": -1.924, "structure_is_by_analogy": true}, {"formula": "Pa2S3", "space_group": "Pnma", "share_of_atoms": 0.111, "formation_energy_eV_per_atom": -1.901, "structure_is_by_analogy": true}], "energy_above_that_mixture_meV_per_atom": -8}, "notes_on_the_results": {"notes": ["Through its 7 S, Pa shares a face with 1 Pu, edges with 6 Pa and 4 Pu, and corners with 5 Pu. Through its 8 S, Pu shares faces with 1 Pa and 4 Pu, edges with 4 Pa, and corners with 5 Pa and 4 Pu.", "The formation energy is relative to tetragonal Pa, distorted δ-Pu (not its usual form, antiferromagnetic in r²SCAN, unlike the real metal) and orthorhombic S₈.", "The magnetic order is undecided, since the lowest states are too close to rank with confidence.", "Spin–orbit coupling's change in the states at the Fermi level is so large that it may come from a sharp peak in the density of states, and is then unreliable."]}, "run_times": {"relaxation_and_ground_state": ["The learned potential PET-OMat, first guess at the structure, which DFT may not use (20 atoms): 8 s on 4 vCPUs (AMD EPYC).", "r²SCAN single point, 2 runs (20 atoms, 24 k-points, spin-polarised): 4.9 to 5.3 min each on 4 vCPUs (Intel Xeon).", "r²SCAN single point, 24 runs (spin-polarised): from 46 s (20 atoms, 96 k-points, light settings) to 10 min (20 atoms, 200 k-points) on 16 vCPUs, summing to 85 min.", "r²SCAN single point (80 atoms, 30 k-points, spin-polarised, light settings): 2.8 h on 32 vCPUs (Intel Xeon).", "r²SCAN relaxation, 4 runs (spin-polarised): from 4.4 min (20 atoms, 96 k-points, 9 steps) to 81 min (80 atoms, 30 k-points, 7 steps) on 16 vCPUs, summing to 1.7 h.", "r²SCAN single point, with its SCF unconverged (80 atoms, 30 k-points, spin-polarised, light settings): 16 min on 16 vCPUs (Intel Xeon).", "r²SCAN relaxation, with its SCF unconverged (80 atoms, 30 k-points, spin-polarised): 31 min on 16 vCPUs (Intel Xeon).", "r²SCAN relaxation, out of memory (80 atoms, 30 k-points, spin-polarised): 4 s on 32 vCPUs (Intel Xeon).", "r²SCAN single point with band energies (20 atoms, 200 k-points, bands at 112 k-points, spin-polarised): 9.5 min on 16 vCPUs (Intel Xeon).", "r²SCAN single point with density of states (20 atoms, 40 k-points, 320-point k-mesh for the density of states, spin-polarised): 3.3 min on 16 vCPUs (Intel Xeon).", "r²SCAN+SOC single point with density of states (20 atoms, 40 k-points, 320-point k-mesh for the density of states): 12 min on 16 vCPUs (AMD EPYC).", "Together these used 159 vCPU-hours."]}}